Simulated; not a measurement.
{"formula": "V2O5", "space_group": "C2/m", "property": "point defect", "of": {"defect": "interstitial H"}, "method": {"name": "r²SCAN+rVV10 supercell at one k-point, searched from several starting structures in PBEsol, corrected for its size, and set against HSE06's band edges", "program": "VASP 6.6.1, with our DFT code for the band edges and the permittivity, and pydefect 0.10.1 for the correction", "known_error": "This sort of defect wasn't checked systematically, but donors' levels deeper than 0.1 eV were 0.4 eV from measured ones on average, and anion vacancies' 0.6 eV; formation energies were 0.5 eV off for Schottky and Frenkel pairs, nearly all in halides, and a like calculation of neutral oxygen vacancies was 0.8 eV off."}, "notes": ["Charges from +1 to −1 were calculated, in a supercell of 70 atoms whose images lie 10.4 Å apart. There, at one mean-value k-point, away from Γ, VASP relaxed ten defect structures with PBEsol, and then, with r²SCAN+rVV10, the best at each charge that the defect held. A relaxation stops, often at its first step in the second functional, once it is predicted to gain under 4 meV more in the first or 8 meV in the second, and that gain is counted. One that runs out of steps may have up to 50 meV left. The size correction (after Kumagai and Oba) uses a static permittivity of 5 to 25 by axis.", "Only its likeliest places were calculated, so a lower one may have been missed. Only the nearest neighbours are listed, so longer bonds may be left out. In such a compound of V, HSE06's gap may be too wide as well as too narrow, and the levels' depths err with it. The edges' error also passes into the formation energies of charged states, and of those with a shallow or localised carrier.", "The remaining notes are on the crystal's structure and ground state.", "The gap in r²SCAN+rVV10 is typically 20 to 30% too narrow, by our tests."], "caution": "Some of these results are doubtful; see the notes after them.", "values": {"host_band_gap_eV": 3.14, "stable_charges": [1, 0], "transition_levels": [{"charges": "+1/0", "above_valence_band_eV": 2.35, "below_conduction_band_eV": 0.79}], "formation_energy_with_fermi_level_at_valence_band_top_eV": {"+1": -1.93, "0": 0.42}, "formation_energy_with_fermi_level_in_mid_gap_eV": -0.36, "growth_for_these_energies": {"chemical_potentials_from_elements_at_0_K_eV": {"H": -1.06}, "in_equilibrium_with": ["solid V₃O₇ from the Materials Project", "solid H₂O from the Materials Project"]}, "unpaired_electrons": {"+1": 0, "0": 1}, "capture_of_a_carrier": {"charge_before": 0, "captures": "hole", "zero_phonon_line_eV": 2.35, "relaxation_energy_eV": 0.32, "mean_phonon_energy_meV": null, "huang_rhys_factor": null, "classical_barrier_to_nonradiative_capture_eV": null, "emission_peak_if_radiative_eV": 2.02, "emission_width_at_300_K_eV": 0.31}}, "structure": {"cell": {"a": 11.509, "b": 3.539, "c": 4.241, "beta": 90.38}, "sites": [["V", "4i", 0.1483, 0, 0.1091], ["O", "2a", 0, 0, 0], ["O", "4i", 0.1467, 0, 0.4811], ["O", "4i", 0.3186, 0, 0.9988]], "relaxed_in": "r²SCAN+rVV10", "starting_structure": "a calculated one from the Materials Project"}, "ground_state": {"method": "r²SCAN+rVV10", "program": "our DFT code", "energy_above_hull_meV_per_atom": 15, "magnetic_order": "none"}, "notes_on_the_results": {"notes": ["Aligned by the mean electrostatic potential, HSE06's valence-band top lies 0.67 eV below r²SCAN+rVV10's, and its conduction-band bottom 0.59 eV above r²SCAN+rVV10's, whose gap is 1.87 eV with the supercell's settings. Unless it is said below, a deep level stays put while those edges move, so its depth changes by that edge's shift.", "At a charge of +1, it has 1 O at 1.04 Å. At a charge of 0, with one unpaired electron and 44% of the atoms' spin on two V, it has 1 O at 1.04 Å.", "By these energies the crystal can't form from O₂ at 1000 K and 1 bar (−1.10 eV for O), so the growth that needs the least of that gas is taken, whether or not it is the best. From H₂ gas at 1000 K and 1 bar, whatever else that would form, H⁺ costs −2.28 eV with the Fermi level at the valence-band top.", "At a charge of 0 the defect can capture a hole from the valence-band top, which frees 2.35 eV. The atoms then rearrange, by 4.3 amu^½ Å in mass-weighted distance, and give 0.32 eV to phonons, so the emission peaks at 2.02 eV. Of that relaxation, 0.28 eV is the correction for the cell's size, mostly for the ions' polarisation beyond it. The motion and its forces are only those within the cell. An atom moves by 1.5 Å or more, so that distance is too long if a like site lies nearer. They relax too little within the cell for the phonons' energy to be told from noise, but by a classical estimate the band is 0.31 eV wide at half its height at 300 K. As it came, that energy is 113 meV, for a Huang–Rhys factor of 2.9, which is only for information. The two states' parabolas cross 3.1 eV up, which is the classical barrier to capture without light. Any error in HSE06's gap passes into these energies. One pair of parabolas doesn't describe so long a move, so the phonons' energy, the Huang–Rhys factor and the barrier can't be trusted. With so little relaxation the barrier can't be told from noise either. The hole is taken from its band's edge, though by this method it first traps itself in this crystal, by 0.32 eV, which would lower the zero-phonon line by as much. In our tests in GaN, this method's emission peaks were 0.15 to 0.9 eV too low.", "With the Fermi level at the valence-band top, the formation energy is 5.76 eV at a charge of −1. By these runs that charge is never stable, and in a larger cell the defect may not keep it.", "Steam and hydrogen's other gaseous compounds are counted only as solids at 0 K, so in a crystal that hydrogen reduces easily the true formation energy is higher. With the Fermi level less than 1.93 eV above the valence-band top its energy is below zero, so it would form until it had pushed the Fermi level back.", "The remaining notes are on the crystal's structure and ground state.", "The crystal's relaxation began in space group P-1 with 14 atoms in the primitive cell, and ended within 0.03 Å of the higher symmetry of space group C2/m.", "The crystal lies 15 meV per atom above another structure of this formula, one from our own calculations in space group P4/n."]}, "run_times": {"this_property": ["Our DFT code, r²SCAN single point, 2 runs (7 atoms): 4 s (120 k-points) and 8 s (480 k-points) on 4 vCPUs (AMD EPYC).", "Our DFT code, r²SCAN single point with band energies, 3 runs (7 atoms): from 4 s (192 k-points, bands at 4 k-points) to 7 s (120 k-points, bands at 165 k-points) on 4 vCPUs, summing to 16 s.", "Our DFT code, HSE06 single point with band energies (7 atoms, 120 k-points, bands at 3 k-points): 30 s on 16 vCPUs (AMD EPYC).", "Our DFT code, r²SCAN DFPT Γ-point phonons, permittivity and Born charges with their ground state (7 atoms, 200 k-points, further k-points of its own for the field's response): 40 s on 4 vCPUs (Intel Xeon 6975P-C).", "pydefect, finite-size charge corrections, 19 runs: 2 to 3 s each on 4 vCPUs (AMD EPYC), summing to 54 s.", "Its runs, timed or not, include those on the perfect crystal, and any on an element, but not those behind its hull of competing phases."]}}